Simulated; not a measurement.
{"formula": "C6H22CuN4O8", "space_group": "P-1", "property": "Bader charges", "method": {"name": "r²SCAN+rVV10, with Bader's analysis of the density", "program": "our DFT code", "known_error": "In our tests on over 100 crystals, our DFT code's and VASP's mean charges of an element differed by 0.01 e in the median, and by about 0.3 e at most, in perchlorates, where our DFT code's match a calculation with all the electrons."}, "notes": ["Sites are numbered by element in the order of the structure's list, and are given only where an element's atoms differ by 0.05 e or more.", "A Bader charge is not an oxidation state: in a salt it's usually smaller, and in an alloy it also counts how the atoms share the space.", "Our own script averages the atoms' charges, and gives any maximum of the density on a bond between two like atoms of a non-metal or metalloid to those atoms.", "The remaining notes are on the crystal's structure and ground state.", "Without a U, the gap in r²SCAN+rVV10 of a compound with moments on an open d shell can be several times too narrow.", "r²SCAN+rVV10 can choose the wrong magnetic order, or give one to a crystal that really has none."], "caution": "The crystal's structure or ground state is in some doubt; see the notes after the results.", "structure": {"cell": {"a": 6.385, "b": 7.252, "c": 7.682, "alpha": 111.48, "beta": 94, "gamma": 108.54}, "sites": [["N", "2i", 0.1351, 0.8785, 0.1572], ["N", "2i", 0.2838, 0.1125, 0.9132], ["H", "2i", 0.0129, 0.7194, 0.3368], ["H", "2i", 0.136, 0.9904, 0.6255], ["H", "2i", 0.1309, 0.4119, 0.906], ["H", "2i", 0.192, 0.329, 0.3953], ["H", "2i", 0.2097, 0.4577, 0.2698], ["H", "2i", 0.2308, 0.7945, 0.0949], ["H", "2i", 0.2393, 1.0052, 0.2783], ["H", "2i", 0.1856, 0.6648, 0.7021], ["H", "2i", 0.3536, -0.0022, 0.8753], ["H", "2i", 0.4007, 0.2494, 0.0168], ["H", "2i", 0.4161, 0.693, 0.6345], ["Cu", "1a", 0, 0, 0], ["C", "2i", 0.0491, 0.2563, 0.7862], ["C", "2i", 0.2199, 0.1474, 0.7442], ["C", "2i", 0.4202, 0.273, 0.6832], ["O", "2i", 0.1001, 0.3491, 0.3018], ["O", "2i", 0.3491, 0.7147, 0.7476], ["O", "2i", 0.3841, 0.2584, 0.5139], ["O", "2i", 0.3964, 0.6206, 0.1975]], "relaxed_in": "r²SCAN+rVV10", "starting_structure": "a measured one from the Crystallography Open Database"}, "values": {"mean_charges_e": {"N": -1.14, "H": 0.4, "Cu": 1.08, "C": 0.81, "O": -1.28}, "charges_of_unlike_sites_e": {"H1": 0.04, "H2": 0.03, "H3": 0.07, "H4": 0.62, "H5": 0.64, "H6": 0.43, "H7": 0.45, "H8": 0.63, "H9": 0.46, "H10": 0.45, "H11": 0.62, "C1": 0.33, "C2": 0.35, "C3": 1.75}, "mean_basin_volumes_Å3": {"N": 11.9, "H": 3.4, "Cu": 10.4, "C": 6.3, "O": 16.9}}, "ground_state": {"method": "r²SCAN+rVV10", "program": "our DFT code", "energy_above_hull_meV_per_atom": 83, "magnetic_order": "ferromagnetic", "kind_of_order_is_decided_in_this_method": false}, "notes_on_the_results": {"notes": ["The remaining notes are on the crystal's structure and ground state.", "Its volume ends 6% smaller than in the measured structure from which it began. The calculation leaves out thermal and zero-point expansion.", "The magnetic order is undecided, since the lowest states are too close to rank with confidence."]}, "run_times": {"this_property": ["Our DFT code, r²SCAN+rVV10 single point with Bader charges (41 atoms, 160 k-points, spin-polarised): 70 s on 16 vCPUs (AMD EPYC)."]}}